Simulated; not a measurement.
{"formula": "Ta4CN3", "space_group": "Pm-3m", "property": "electric field gradients and quadrupole couplings", "method": {"name": "r²SCAN", "program": "dft", "known_error": "In our tests on 74 crystals, 83 quadrupole couplings of various elements lay typically 10% from the measured ones, and within 25% four times in five, though small ones can be far off."}, "notes": ["The gradients are for atoms at rest. Vzz is the tensor's principal value of largest size. A coupling is the size of eQVzz/h, for the isotope's tabulated quadrupole moment Q (Stone, IAEA, INDC(NDS)-0833, 2021). A site's number counts its element's sites in the structure's order.", "Spin–orbit coupling is left out, which can move the gradients at and beside Ta. In our tests it moved some heavy elements' by next to nothing, and Bi's in Bi₂Se₃ by over half."], "caution": "Some of these results are doubtful; see the notes after them.", "structure": {"cell": {"a": 4.412}, "sites": [["Ta", "1a", 0, 0, 0], ["Ta", "3c", 0, 0.5, 0.5], ["C", "1b", 0.5, 0.5, 0.5], ["N", "3d", 0.5, 0, 0]], "relaxed_in": "r²SCAN", "starting_structure": "an ordered model of a disordered alloy, made by putting other elements into a structure from the Materials Project or the Crystallography Open Database and relaxing it with the learned potential PET-OMat"}, "values": {"sites": {"Ta1": {"Vzz_1e21_V_per_m2": 0.0}, "Ta2": {"Vzz_1e21_V_per_m2": -22.8, "asymmetry": 0.0, "isotope": "181Ta", "quadrupole_coupling_size_MHz": 1747, "highest_NQR_line_MHz": 374}, "C": {"Vzz_1e21_V_per_m2": 0.0}, "N": {"Vzz_1e21_V_per_m2": 0.02}}}, "ground_state": {"method": "r²SCAN", "program": "dft", "energy_above_hull_meV_per_atom": 284, "magnetic_order": "none"}, "notes_on_the_results": {"notes": ["At N, a coarser mesh of k-points changes the gradient by 131%.", "Among the atoms of N, Vzz lies along 3 different directions.", "By Löwdin's projections, N's p orbital along the axis of Vzz holds 1.42 electrons, and the two across it 1.42 each on average. These counts move charge from anions to cations, so they compare only between sites with like neighbours, and to about 0.03 electron. In our tests an imbalance of under 0.2 electron followed the gradient poorly.", "At Ta2, a coarser mesh of k-points may change the gradient by up to a quarter, or by 0.04 × 10²¹ V/m² where it is small.", "At N the asymmetry comes out as 0.00, with Vzz along ⟨100⟩ (towards a neighbouring Ta), and 14N's coupling and highest NQR line as 0.0099 and 0.0074 MHz. Only Vzz is given as a value, and it shows only that the gradient is near zero, since in a metal so small a one may be mostly the k-mesh's noise."]}, "run_times": {"this_property": ["r²SCAN single point with electric field gradients, 2 runs (8 atoms): 9 s (2,000 k-points) and 13 s (4,394 k-points) on 4 vCPUs (AMD EPYC).", "r²SCAN single point (8 atoms, 11×11×11 k-mesh): 7 s on 4 vCPUs (AMD EPYC).", "Together these used 1.9 vCPU-minutes."]}}